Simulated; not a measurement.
{"formula": "Pt7SnSi2", "space_group": "I4/mmm", "property": "plasma frequency and Fermi velocity", "method": {"name": "r²SCAN", "program": "The DFT code and BoltzTraP2 26.3.1", "known_error": "In our tests on 28 metals, its plasma frequencies missed the measured ones by 13% in the median and were mostly too high, most of all in the magnets Fe and FeSn, at 1.7 and 2.6 times the measured."}, "notes": ["BoltzTraP2 interpolated the bands from 302 irreducible k-points. The sums over the Fermi surface are at 300 K, without spin–orbit coupling. The plasma frequency is Drude's, unscreened. All electrons are taken to have one mean free path λ, which isn't calculated. Correlations that make electrons heavier are left out."], "values": {"plasma_frequency_eV": 4.64, "rms_fermi_velocity_1e5_m_per_s": 6.46, "resistivity_times_mean_free_path_1e-16_ohm_m2": 15.8, "lowest_plasma_frequency_eV": 4.46, "highest_plasma_frequency_eV": 4.98, "resistivity_times_mean_free_path_along_best_axis_1e-16_ohm_m2": 11.9, "resistivity_times_mean_free_path_along_worst_axis_1e-16_ohm_m2": 18.9}, "structure": {"cell": {"a": 3.98, "c": 19.929}, "sites": [["Pt", "2a", 0, 0, 0], ["Pt", "4d", 0, 0.5, 0.25], ["Pt", "8g", 0, 0.5, 0.1056], ["Sn", "2b", 0, 0, 0.5], ["Si", "4e", 0, 0, 0.1759]], "relaxed_in": "r²SCAN", "starting_structure": "a calculated one from the Alexandria database"}, "ground_state": {"method": "r²SCAN", "program": "dft", "energy_above_hull_meV_per_atom": 5, "magnetic_order": "none"}, "notes_on_the_results": {"notes": ["The plasma frequency is 4.46 eV in the ab plane and 4.98 along c, with a root mean square of 4.64. On their own k-mesh, these sums have 0.31 states per eV and atom at the Fermi level.", "The resistivity times λ is 18.9 × 10⁻¹⁶ Ω m² in the ab plane and 11.9 along c, with a harmonic mean of 15.8."]}, "run_times": {"this_property": ["r²SCAN single point with band energies (10 atoms, 288 k-points, bands at 60 k-points): 19 s on 4 vCPUs (AMD EPYC).", "r²SCAN single point with band energies, 4 runs (10 atoms, 288 k-points): from 8 s (bands at 157 k-points) to 19 s (bands at 320 k-points) on 16 vCPUs (AMD EPYC), summing to 55 s.", "BoltzTraP2, band interpolation and Boltzmann transport, 3 runs (10 atoms, 7 bands): from 7 s (60 irreducible k-points) to 10 s (302 irreducible k-points) on 4 vCPUs (AMD EPYC), summing to 27 s.", "Together these used 18 vCPU-minutes."]}}